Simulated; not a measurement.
{"formula": "CaReF6", "space_group": "R-3", "property": "effective masses", "method": {"name": "r²SCAN without spin–orbit coupling or phonons, as the bare bands' conductivity masses, averaged over each edge's carriers at 300 K", "program": "The DFT code and BoltzTraP2 26.3.1"}, "notes": ["A carrier's mass is the harmonic mean over directions.", "The distance to the next band is the least at one k-point, among the states within 0.1 eV of the edge.", "Spin–orbit coupling on its heavy atoms can change the masses markedly.", "The moments are held in their order, which a real crystal may have lost at 300 K. Another order, even of nearly the same energy, can halve or double a heavy mass.", "Values are capped at 50 mₑ. A heavier mass is only rough, and the interpolation's noise can make it far too light.", "The remaining notes are on the crystal's structure and ground state.", "With spin–orbit coupling a gap in r²SCAN is usually too narrow, so it needn't be nearer the real one than the gap without.", "The magnetic orders were compared without spin–orbit coupling, which is strong on Re, and can change which is lowest.", "r²SCAN can choose the wrong magnetic order, or give one to a crystal that really has none."], "caution": "Some of these results are doubtful; see the notes after them.", "values": {"electron_mass_mₑ": "over 50", "electron_masses_by_direction_mₑ": {"in the ab plane": "over 50", "along c": "over 50"}, "electron_density_of_states_mass_mₑ": 46, "effective_density_of_conduction_states_at_300_K_per_cm3": 7.9e+21, "distance_to_the_next_conduction_band_of_its_spin_eV": 0.0, "hole_mass_mₑ": "over 50", "hole_masses_by_direction_mₑ": {"in the ab plane": 37, "along c": "over 50"}, "hole_density_of_states_mass_mₑ": 36, "effective_density_of_valence_states_at_300_K_per_cm3": 5.4e+21, "distance_to_the_next_valence_band_of_its_spin_eV": 0.0}, "structure": {"cell": {"a": 5.561, "c": 14.76}, "sites": [["Ca", "3a", 0, 0, 0], ["Re", "3b", 0, 0, 0.5], ["F", "18f", 0.0258, 0.4083, 0.244]], "relaxed_in": "r²SCAN", "starting_structure": "a calculated one, made by putting other elements into a structure from the Materials Project or the Crystallography Open Database and relaxing it with the learned potential PET-OMat"}, "ground_state": {"method": "r²SCAN", "program": "dft", "energy_above_hull_meV_per_atom": 0, "magnetic_order": "antiferromagnetic"}, "notes_on_the_results": {"notes": ["Electrons: 97 mₑ in the ab plane and over 3000 along c, with a harmonic mean of 140. Their density-of-states mass, with all bands and valleys, is 46.2 mₑ. At the edge's own wavevector, the next band of its spin lies 0.05 eV higher. Among the states within 0.1 eV of the edge, that vertical distance falls to zero.", "Holes: 36.8 mₑ in the ab plane and over 1800 along c, with a harmonic mean of 55. Their density-of-states mass, with all bands and valleys, is 36.0 mₑ. At the edge's own wavevector, the next band of its spin lies 0.03 eV lower. Among the states within 0.1 eV of the edge, that vertical distance falls to zero.", "The magnetic cell is twice as large as the crystal's primitive cell. That folds the bands, so the next band can be the same one, brought from another wavevector.", "A check of the slopes at some points suggests that the interpolation makes the electrons about 10% too heavy.", "A check of the slopes at some points suggests that the interpolation makes the holes about 8% too heavy.", "The remaining notes are on the crystal's structure and ground state.", "Without a U, the gap in r²SCAN of a compound with moments on an open d shell can be several times too narrow."], "on_the_method": {"known_error": "We have no test on magnets or on bands as narrow as its electrons' and holes', whose masses depend strongly on the functional, and whose real carriers often hop as small polarons."}}, "run_times": {"this_property": ["r²SCAN single point with band energies, 4 runs (16 atoms, 196 k-points, spin-polarised): from 15 s (bands at 42 k-points) to 56 s (bands at 320 k-points) on 16 vCPUs (Intel Xeon), summing to 2.1 min.", "BoltzTraP2, band interpolation and Boltzmann transport (16 atoms, 12 bands, 42 irreducible k-points): 6 s on 4 vCPUs (AMD EPYC).", "Together these used 35 vCPU-minutes."]}}